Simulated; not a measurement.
{"formula": "K2LiAlH6", "space_group": "R-3m", "property": "point defect", "of": {"defect": "Li on Al's site", "site": ["Al", "3a", 0, 0, 0]}, "method": {"name": "r²SCAN supercell at one k-point, searched from several starting structures in PBEsol, corrected for its size, and set against HSE06's band edges", "program": "VASP 6.6.1, with our DFT code for the band edges and the permittivity, and pydefect 0.10.1 for the correction"}, "notes": ["The remaining notes are on the crystal's structure and ground state.", "The gap in r²SCAN is typically 20 to 30% too narrow, by our tests."], "caution": "Some of these results are doubtful; see the notes after them.", "values": {"host_band_gap_eV": 3.69, "stable_charges": [0, -2], "further_charges_may_be_stable": true, "transition_levels": [{"charges": "0/-2", "above_valence_band_eV": 2.47, "below_conduction_band_eV": 1.22}], "formation_energy_with_fermi_level_at_valence_band_top_eV": {"+1": 2.56, "0": 2.32, "-2": 7.26}, "formation_energy_with_fermi_level_in_mid_gap_eV": 2.32, "growth_for_these_energies": {"chemical_potentials_from_elements_at_0_K_eV": {"Li": -0.41, "Al": 0.0}, "in_equilibrium_with": ["solid LiH from the Materials Project", "solid K₂Al₃ (structure by analogy)", "solid KH from the Materials Project"]}}, "structure": {"cell": {"a": 5.564, "c": 27.142}, "sites": [["K", "6c", 0, 0, 0.127], ["K", "6c", 0, 0, 0.2863], ["Li", "6c", 0, 0, 0.4075], ["Al", "3a", 0, 0, 0], ["Al", "3b", 0, 0, 0.5], ["H", "18h", 0.1445, 0.8555, 0.4608], ["H", "18h", 0.1512, 0.8488, 0.0372]], "relaxed_in": "r²SCAN", "starting_structure": "a calculated one from the Materials Project"}, "ground_state": {"method": "r²SCAN", "program": "our DFT code", "energy_above_hull_meV_per_atom": 0, "magnetic_order": "none"}, "notes_on_the_results": {"notes": ["Charges from +2 to −2 were calculated, in a supercell of 60 atoms whose images lie 9.6 Å apart. There, at one mean-value k-point, away from Γ, VASP relaxed 19 defect structures with PBEsol, and then, with r²SCAN, the best at each charge that the defect held. A relaxation stops, often at its first step in the second functional, once it is predicted to gain under 4 meV more in the first or 8 meV in the second, and that gain is counted. One that runs out of steps may have up to 50 meV left. The size correction (after Kumagai and Oba) uses a static permittivity of 7.5 to 8.3 by axis. Of two sites it is on the one that is lowest at a charge of −2, by 0.26 eV in PBEsol. Its other charges were started only there, and on another site its levels may differ.", "Aligned by the mean electrostatic potential, HSE06's valence-band top lies 0.38 eV below r²SCAN's, and its conduction-band bottom 0.06 eV above r²SCAN's, whose gap is 3.25 eV with the supercell's settings. Unless it is said below, a deep level stays put while those edges move, so its depth changes by that edge's shift.", "The level (0/−2) is where those two charges cross, but the charge −1 may be stable between them, since the search for a trapped hole found only one that has at most a quarter of its orbital on any one atom, and whose depth this method can't give. The charge of 0 may not be stable at all, since the state at a charge of −1 may lie lower. No positive state was found to be stable in the gap (though the crossing (+1/0) lies only 0.25 eV inside the valence band).", "At a charge of −2, it has 6 H at 1.99 to 2.02 Å, where Al had 6 H at 1.77 Å. At a charge of 0, it has 4 H at 1.77 to 1.93 Å, where Al had 6 H at 1.77 Å (of which 2 H are now 2.26 Å away), and lies 0.3 Å off the site, and 2 H atoms have moved 1.1 Å off their sites, and two H have formed a bond of 0.74 Å.", "By these energies the crystal can't form from H₂ at 1000 K and 1 bar (−0.71 eV for H), so the growth that needs the least of that gas is taken, whether or not it is the best.", "These further numbers aren't settled. A state at a charge of −1 isn't counted, since a carrier might trap itself more deeply. If it is counted, then by r²SCAN's own states, at +2, +1, 0, −1 and −2, the metastable (−1/−2) lies 1.83 eV above the valence-band top. At a charge of −1 the search for a trapped hole found one that is bound by 2.12 eV, but only 14% of it lies on its leading atom.", "With the Fermi level at the valence-band top, the formation energy is 6.87 eV at a charge of +2. By these runs that charge is never stable, and in a larger cell the defect may not keep it.", "With the Fermi level less than 0.06 eV below the conduction-band bottom its energy is below zero, so it would form until it had pushed the Fermi level back.", "At a charge of +1, where it isn't stable, the last carriers may be the band's own, which only so small a cell holds near the defect. The size correction reaches 1.5 eV, so the energy at a charge of −2 is less sure. This Li has no valence electron left to give once the defect's charge is −2, so at 0 the further holes are on the host's atoms. Only the nearest neighbours are listed, so longer bonds may be left out. HSE06 often makes so wide a gap too narrow, by a few tenths of an eV or, in the widest, by over 2 eV, so levels may lie further from one edge or both than is given, and one just inside the true gap may be missed. The edges' error also passes into the formation energies of charged states, and of those with a shallow or localised carrier."], "on_the_method": {"known_error": "This sort of defect wasn't checked systematically, but donors' levels deeper than 0.1 eV were 0.4 eV from measured ones on average, and anion vacancies' 0.6 eV; formation energies were 0.5 eV off for Schottky and Frenkel pairs, nearly all in halides, and a like calculation of neutral oxygen vacancies was 0.8 eV off."}}, "run_times": {"this_property": ["Our DFT code, r²SCAN single point (20 atoms, 32 k-points): 5 s on 4 vCPUs (AMD EPYC).", "Our DFT code, HSE06 single point with band energies (20 atoms, 25 k-points, bands at 1 k-point): 47 s on 16 vCPUs (AMD EPYC).", "Our DFT code, r²SCAN single point with band energies (20 atoms, 108 k-points, bands at 4 k-points): 7 s on 4 vCPUs (AMD EPYC).", "Our DFT code, r²SCAN DFPT Γ-point phonons, permittivity and Born charges with their ground state (20 atoms, 32 k-points, further k-points of its own for the field's response): 18 s on 16 vCPUs (AMD EPYC).", "pydefect, finite-size charge corrections, 22 runs: 2 to 3 s each on 4 vCPUs, summing to 50 s.", "Its runs, timed or not, include those on the perfect crystal, and any on an element, but not those behind its hull of competing phases."]}}